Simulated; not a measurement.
{"formula": "Hf4C2BiSe", "space_group": "P-6m2", "property": "relaxed structure and formation energy", "method": {"name": "r²SCAN", "program": "dft", "known_error": "On compounds other than oxides and halides in our tests, it missed measured formation enthalpies by 0.06 eV per atom and volumes by 1.6% on average. Its competing phases and elements may have used any of our builds. Put on one zero, their energies agreed within 0.13 meV per atom in nine of ten, but about one magnetic run in fifty ended in another state."}, "notes": ["A learned potential took the relaxation's first steps, and DFT finished it. No distortion of lower symmetry was looked for, except any that an order of spins or orbitals brings, so the crystal may be unstable against one.", "The values with spin–orbit coupling rest on a further run, with no atom moved. All the others leave it out.", "The hull is built from a list of measured and predicted phases of these elements, in the same method. Most of those were relaxed by a learned potential and then loosely by DFT, which in a few left the potential's cell as it was.", "In our tests the cohesive energies of 22 transition metals missed by 0.4 eV per atom on average, and a compound carries its elements' errors in proportion.", "Without spin–orbit coupling, which lowers free atoms of Tl, Pb, Bi and Po, the cohesive energy is too high.", "The states at the Fermi level are averaged over about 0.1 eV.", "A label such as Hf1 counts that element's sites, in the structure's order.", "Our list of phases has no other structure of this formula, so none was compared."], "values": {"formation_energy_eV_per_atom": -0.984, "energy_above_hull_meV_per_atom": 14, "cohesive_energy_eV_per_atom": 6.67, "band_gap_eV": 0.0, "states_at_fermi_level_per_eV_per_atom": 0.28, "unenhanced_sommerfeld_coefficient_mJ_per_K2_per_mol_of_atoms": 0.65, "density_g_per_cm3": 12.53, "volume_Å3_per_atom": 17.0, "magnetic_order": "none", "formation_energy_with_spin_orbit_eV_per_atom": -0.975, "band_gap_with_spin_orbit_eV": 0.0, "states_at_fermi_level_with_spin_orbit_per_eV_per_atom": 0.29, "dimensions_of_bonding": 3, "is_polar": false, "nearest_neighbours_Å": {"Hf–C": 2.3, "Hf–Se": 2.77, "Hf–Bi": 3.09}, "neighbours": {"Hf1": "3 C at 2.30 Å, 3 Se at 2.77 Å and 9 Hf (3 at 3.07 and 6 at 3.44 Å) [HfC₃Se₃ octahedron, angles 77 to 97°]", "Hf2": "3 C at 2.30 Å, 9 Hf (3 at 3.07 and 6 at 3.44 Å) and 3 Bi at 3.09 Å", "C": "6 Hf at 2.30 Å", "Bi": "6 Hf at 3.09 Å and 6 Bi at 3.44 Å [anticuboctahedron]", "Se": "6 Hf at 2.77 Å"}, "lowest_mixture_of_other_formulas": [{"formula": "Hf2CSe", "space_group": "P6_3/mmc", "share_of_atoms": 0.5, "formation_energy_eV_per_atom": -1.307, "structure_is_by_analogy": true}, {"formula": "Hf6C5", "space_group": "C2/m", "share_of_atoms": 0.229, "formation_energy_eV_per_atom": -1.04, "structure_is_from": "Alexandria"}, {"formula": "HfBi", "space_group": "Cmcm", "share_of_atoms": 0.167, "formation_energy_eV_per_atom": -0.25, "structure_is_from": "the Materials Project"}, {"formula": "Hf2CBi2", "space_group": "R-3m", "share_of_atoms": 0.104, "formation_energy_eV_per_atom": -0.621, "structure_is_from": "Alexandria"}], "energy_above_that_mixture_meV_per_atom": 14}, "structure": {"cell": {"a": 3.44, "c": 13.268}, "sites": [["Hf", "2g", 0, 0, 0.3544], ["Hf", "2h", "1/3", "2/3", 0.1782], ["C", "2i", "2/3", "1/3", 0.2663], ["Bi", "1a", 0, 0, 0], ["Se", "1d", "1/3", "2/3", 0.5]], "relaxed_in": "r²SCAN", "before_relaxation": {"source": "a calculated one from the Open Quantum Materials Database", "space_group": "P-6m2", "cell": {"a": 3.438, "c": 13.389}, "sites": [["Hf", "2g", 0, 0, 0.3555], ["Hf", "2h", "1/3", "2/3", 0.1799], ["C", "2i", "2/3", "1/3", 0.2671], ["Bi", "1a", 0, 0, 0], ["Se", "1d", "1/3", "2/3", 0.5]]}}, "notes_on_the_results": {"notes": ["Through its 3 C and 3 Se, Hf1 shares a face with 1 Hf, edges with 9 Hf, and corners with 9 Hf (Hf–C/Se–Hf 138 to 180°). Through its 3 C, Hf2 shares edges with 3 Hf, and corners with 9 Hf (Hf–C–Hf 97 to 180°). That count leaves out Bi.", "The formation energy is relative to hcp Hf, graphite, rhombohedral Bi and trigonal Se.", "The relaxed crystal is itself among the listed phases, one from OQMD.", "No lower state came from starting with parallel spins."]}, "run_times": {"relaxation_and_ground_state": ["The learned potential PET-MAD, first guess at the structure, which DFT may not use (8 atoms): 15 s on 4 vCPUs (AMD EPYC).", "r²SCAN single point, 5 runs (8 atoms): from 10 s (300 k-points, light settings) to 25 s (98 k-points, spin-polarised) on 4 vCPUs (AMD EPYC), summing to 96 s.", "r²SCAN relaxation (8 atoms, 363 k-points, 5 steps): 21 s on 4 vCPUs (AMD EPYC).", "r²SCAN single point with band energies (8 atoms, 432 k-points, bands at 144 k-points): 50 s on 4 vCPUs (AMD EPYC).", "r²SCAN single point with density of states (8 atoms, 243 k-points, 1,944-point k-mesh for the density of states): 23 s on 4 vCPUs (AMD EPYC).", "r²SCAN+SOC single point with density of states (8 atoms, 243 k-points, 1,944-point k-mesh for the density of states): 25 s on 16 vCPUs (AMD EPYC).", "Together these used 20 vCPU-minutes."]}}